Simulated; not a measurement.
{"formula": "GaTe", "space_group": "C2/m", "property": "the optical frequencies, with the atoms that move in each", "method": {"name": "lattice dynamics at Γ, starting from the crystal as relaxed in r²SCAN", "program": "our DFT code", "run_in": "r²SCAN", "as_run": ["Our DFT code calculated the vibrations at Γ by perturbation theory in r²SCAN, for the relaxed crystal."], "in_general": "The harmonic frequencies at the zone centre of the primitive cell are calculated in the ground state's own method and magnetic order, for a metal or an insulator. They leave out the longitudinal shift, anharmonicity and the rest of the zone, so they can't show that a crystal is stable. Against 15 or more crystals' measurements, r²SCAN's and HSE06's highest frequency was typically 2 or 3% off, more if soft. Our DFT code gives the force constants, or VASP the forces on displaced atoms, from which our own scripts take them. The scripts impose the crystal's symmetry and the acoustic sum rule, and find the modes."}, "notes": ["Our DFT code calculated the vibrations at Γ by perturbation theory in r²SCAN, for the relaxed crystal."], "structure": {"cell": {"a": 18.227, "b": 4.102, "c": 10.822, "beta": 107.51}, "sites": [["Ga", "4i", 0.0623, 0, 0.0832], ["Ga", "4i", 0.263, 0, 0.6961], ["Ga", "4i", 0.3608, 0, 0.5857], ["Te", "4i", 0.044, 0, 0.3214], ["Te", "4i", 0.3346, 0, 0.3309], ["Te", "4i", 0.3486, 0, 0.9437]], "relaxed_in": "r²SCAN", "starting_structure": "a measured one from the Crystallography Open Database"}, "values": {"lowest_optical_vibration_at_Γ_in_cm⁻¹": 40, "highest_vibration_at_Γ_without_the_longitudinal_shift_in_cm⁻¹": 283}, "notes_on_the_results": {"notes": ["Optical vibrations at Γ in cm⁻¹, each with the element that has the largest share of its kinetic energy: 40 (66% Te), 43 (65% Te), 44 (63% Te), 53 (64% Te), 53 (70% Te), 57 (63% Te), 66 (66% Te), 67 (67% Te), 70 (63% Te), 75 (60% Te), 90 (82% Te), 93 (60% Te), 106 (93% Te), 112 (92% Te), 114 (97% Te), 141 (50% Ga), 151 (58% Te), 159 (58% Ga), 162 (66% Ga), 164 (63% Ga), 167 (64% Ga), 168 (64% Ga), 173 (64% Ga), 173 (65% Ga), 176 (72% Ga), 196 (72% Ga), 204 (69% Ga), 209 (76% Ga), 211 (73% Ga), 213 (81% Ga), 266 (96% Ga), 274 (95% Ga), 283 (94% Ga). In a polar crystal these are the transverse frequencies.", "Each element's frequency in cm⁻¹, if one of its atoms moved in every primitive cell, all in step, with the other atoms held, as a root mean square over sites and directions: Ga 176 and Te 115. The root mean square of all the frequencies at Γ, with the three acoustic ones as zero, is 149 cm⁻¹."]}, "run_times": {"this_calculation": ["Our DFT code, r²SCAN DFPT Γ-point phonons with their ground state (12 atoms, 60 k-points): 37 min on 16 vCPUs (Intel Xeon)."]}}